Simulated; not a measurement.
{"formula": "VNiP", "space_group": "Pnma", "property": "vacancy", "of": {"defect": "P vacancy", "charge": 0}, "method": {"name": "r²SCAN supercell, relaxed in a fixed cell", "program": "dft", "known_error": "In 25 pure metals the vacancy's energy was 0.3 eV from the measured one on average and up to 1.1 eV off; no alloy or metallic compound was checked, and of magnetic compounds only two oxides, whose O vacancies were 0.3 and 0.9 eV too high."}, "notes": ["It is in an antiferromagnetic supercell of 96 atoms that repeats every 9.6 Å.", "In the compound the chemical potential of P is at most its element's, and wherever it is lower, the vacancy costs less by as much."], "caution": "The crystal's structure or ground state is in some doubt; see the notes after the results.", "values": {"formation_energy_with_its_atom_put_in_its_element_eV": 3.57, "the_same_with_no_atom_moved_eV": 3.74, "element_as": "black P (space group Cmce; measured enthalpies usually start from red P or else from white P, which lies higher)", "change_of_net_moment_muB": 0.3}, "structure": {"cell": {"a": 5.85, "b": 3.515, "c": 6.807}, "sites": [["V", "4c", 0.0273, 0.25, 0.1686], ["Ni", "4c", 0.1437, 0.25, 0.5649], ["P", "4c", 0.2654, 0.25, 0.8748]], "relaxed_in": "r²SCAN", "starting_structure": "a calculated one from the Materials Project"}, "ground_state": {"method": "r²SCAN", "program": "dft", "energy_above_hull_meV_per_atom": 0, "magnetic_order": "antiferromagnetic"}, "notes_on_the_results": {"notes": ["Relaxing moves the nearest atoms: 4 Ni by 0.03 Å inwards on average; 5 V by 0.03 to 0.17 Å inwards.", "A learned potential (PET-OMat) gave DFT its first guess, and found no other low minimum by pushing the atoms around this vacancy.", "The remaining notes are on the crystal's structure and ground state.", "Only some starts reach its moments, and DFT often gives such a metal moments that the real one lacks, so this one's may not be real."]}, "run_times": {"this_property": ["The learned potential PET-OMat, relaxations of a supercell with a vacancy (95 atoms, 1 defect position): 36 s on 16 vCPUs (Intel Xeon).", "r²SCAN relaxation in a fixed cell, 2 runs (16 k-points, spin-polarised, 4 steps): 3.5 min (96 atoms) and 7.8 min (95 atoms) on 16 vCPUs (Intel Xeon).", "r²SCAN single point (24 atoms, 576 k-points, spin-polarised): 30 s on 16 vCPUs (AMD EPYC 9R45).", "r²SCAN single point (24 atoms, 64 k-points, spin-polarised): 23 s on 4 vCPUs (AMD EPYC 9R45).", "r²SCAN single point (95 atoms, 16 k-points, spin-polarised): 2.0 min on 16 vCPUs (AMD EPYC).", "r²SCAN single point (95 atoms, 144 k-points, spin-polarised): 23 min on 32 vCPUs (Intel Xeon).", "Together these used 16 vCPU-hours.", "Its runs, timed or not, include those on the perfect crystal, but not any shared ones behind its element's energy."]}}